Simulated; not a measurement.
{"material": "MgS₀.₅Se₀.₄₃₇₅Te₀.₀₆₂₅/In₀.₄₃₇₅Ga₀.₅₆₂₅As₀.₈₁₂₅P₀.₁₂₅Sb₀.₀₆₂₅ on InP(110)", "family": "junctions between semiconductors of different families", "design": {"substrate": "InP", "face": "110", "first": "MgS0.5Se0.4375Te0.0625", "second": "In0.4375Ga0.5625As0.8125P0.125Sb0.0625"}, "junction": "MgS₀.₅Se₀.₄₃₇₅Te₀.₀₆₂₅/In₀.₄₃₇₅Ga₀.₅₆₂₅As₀.₈₁₂₅P₀.₁₂₅Sb₀.₀₆₂₅ on InP(110)", "substrate": "InP", "face": "110", "method": "VASP. Each layer is strained to the substrate's lattice and relaxed in r²SCAN+rVV10. Its band edges are HSE06's, plus the shift that spin–orbit coupling gives the valence edge in r²SCAN. A superlattice of the two, relaxed in r²SCAN, lines them up. An alloy's conduction edge is the centre of its lowest unfolded valley. Its valence edge comes from the centre of its cell's three top levels, split again by the standard three-band formula, with its parents' calculated splitting under this strain and the cell's own strength of spin–orbit coupling.", "check_against_measurements": {"summary": "Against 14 measured junctions between families, the barrier for holes missed by 0.38 eV on average and by up to 0.75. Ten have germanium or its tin alloy as one side, six of them from one laboratory, and all ten steps came out too large in size. Only two join a III–V to a II–VI, and both came out about 0.2 eV too small. The other two, with silicon and copper chloride, came out 0.6 eV too small, and silicon-rich layers were left out of these rules after that was seen. Ten were measured on (001), where the offset depends on the interface's make-up, and all were calculated on (110). Barriers for electrons missed by 0.34 on average, their changes were no better than predicting none, and the gaps weren't scored.", "properties": {"barrier for holes": {"bar": "missed, with values 0.38 eV off on average against a bar of 0.34, though its error in a change is 0.17 where predicting no change has 0.49", "least_change_taken_as_resolved": "0.65 eV"}}, "failed": {"barrier for electrons": "an error in a change of 0.34 eV, against a bar of 0.17 and 0.33 for predicting no change"}}, "limits": "The atoms are at rest and the interfaces abrupt. Each layer is taken as coherent and uniform, whether or not it could be grown so. This method's gaps are mostly too small, by up to about 0.3 eV in cubic III–V compounds, 0.5 in cubic II–VI ones and 0.9 in ZnO, so it can close a narrow gap that is really open. Real interfaces between families mix and dope each other, which is left out. Against the centre of the top levels in cells of 256 atoms, in r²SCAN without spin–orbit coupling, an alloy's valence edge was mostly within 0.04 eV, but up to 0.12 too low in alloys of very unlike anions, whose highest, partly localised level lay up to 0.18 above it. The small cell also mixes the valleys, so the conduction edge can lie 0.3 eV above the cell's lowest level, and is then uncertain by about 0.1.", "definition": "A barrier is the step in energy that a carrier meets in passing from the first layer into the second, as the mean of the superlattice's two interfaces. For electrons it is the second layer's conduction edge less the first's, and for holes the first layer's valence edge less the second's.", "barriers_eV": {"HSE06": {"electrons": -0.973, "holes": -1.765}, "HSE06 with spin–orbit coupling": {"electrons": -0.973, "holes": -1.743}}, "alignment_as_calculated": "of type I, with both carriers in the second layer", "first_layer": {"material": "MgS0.5Se0.4375Te0.0625", "cell": "one special quasirandom structure of 32 atoms", "unstrained_a_by_Vegards_law_A": 5.823, "mean_strain_in_plane_percent": 1.06, "strain_along_growth_axis_percent": -0.86, "mean_tensile_stress_in_plane_GPa": 1.1, "mean_bond_lengths_A": {"Mg–S": 2.475, "Mg–Se": 2.575, "Mg–Te": 2.73}, "band_gap_eV": {"HSE06": 3.421, "HSE06 with spin–orbit coupling": 3.305}, "HSE06_valleys_above_conduction_edge_eV": {"Γ": [0.0], "X": [0.59, 0.59, 0.61], "Δ": [0.78, 0.78, 0.78], "L": [1.61, 1.6, 1.69, 1.69]}, "splitting_of_top_two_valence_bands_from_its_parents_under_this_strain_eV": 0.075, "small_cells_own_highest_level_above_the_valence_edge_eV": 0.202, "structure_before_relaxing": {"cell_A": [[8.323, 0.0, 0.0], [0.0, 11.77, 0.0], [0.0, 0.0, 8.183]], "symbols": ["Mg", "S", "Mg", "S", "Mg", "S", "Mg", "S", "Mg", "Se", "Mg", "S", "Mg", "S", "Mg", "Se", "Mg", "Se", "Mg", "S", "Mg", "S", "Mg", "Se", "Mg", "Se", "Mg", "Te", "Mg", "Se", "Mg", "Se"], "positions_A": [[0.0, 0.0, 1.023], [0.0, 1.471, 3.069], [2.081, 2.942, 3.069], [2.081, 4.414, 1.023], [0.0, 0.0, 5.114], [0.0, 1.471, 7.16], [2.081, 2.942, 7.16], [2.081, 4.414, 5.114], [0.0, 5.885, 1.023], [0.0, 7.356, 3.069], [2.081, 8.828, 3.069], [2.081, 10.299, 1.023], [0.0, 5.885, 5.114], [0.0, 7.356, 7.16], [2.081, 8.828, 7.16], [2.081, 10.299, 5.114], [4.161, 0.0, 1.023], [4.161, 1.471, 3.069], [6.242, 2.942, 3.069], [6.242, 4.414, 1.023], [4.161, 0.0, 5.114], [4.161, 1.471, 7.16], [6.242, 2.942, 7.16], [6.242, 4.414, 5.114], [4.161, 5.885, 1.023], [4.161, 7.356, 3.069], [6.242, 8.828, 3.069], [6.242, 10.299, 1.023], [4.161, 5.885, 5.114], [4.161, 7.356, 7.16], [6.242, 8.828, 7.16], [6.242, 10.299, 5.114]]}, "structure_after_relaxing": {"cell_A": [[8.323, 0.0, 0.0], [0.0, 11.77, 0.0], [0.0, 0.0, 8.164]], "symbols": ["Mg", "S", "Mg", "S", "Mg", "S", "Mg", "S", "Mg", "Se", "Mg", "S", "Mg", "S", "Mg", "Se", "Mg", "Se", "Mg", "S", "Mg", "S", "Mg", "Se", "Mg", "Se", "Mg", "Te", "Mg", "Se", "Mg", "Se"], "positions_A": [[0.169, 0.182, 1.022], [0.039, 1.565, 3.065], [2.015, 3.047, 3.064], [2.05, 4.384, 0.99], [0.002, 0.141, 5.103], [0.031, 1.556, 7.142], [2.078, 2.945, 7.14], [2.065, 4.373, 5.132], [-0.001, 5.798, 0.959], [0.048, 7.291, 3.057], [2.08, 8.884, 3.003], [2.048, 10.346, 1.002], [0.102, 5.848, 5.17], [0.045, 7.298, 7.153], [2.016, 8.824, 7.204], [2.057, 10.351, 5.123], [3.986, 0.083, 0.961], [4.118, 1.564, 3.059], [6.304, 2.94, 3.002], [6.266, 4.379, 0.999], [4.156, 0.077, 5.164], [4.125, 1.552, 7.149], [6.242, 2.878, 7.203], [6.283, 4.389, 5.124], [4.16, 5.703, 1.005], [4.11, 7.276, 3.047], [6.238, 8.706, 3.172], [6.266, 10.352, 1.005], [4.097, 5.75, 5.103], [4.114, 7.291, 7.146], [6.302, 8.651, 7.036], [6.259, 10.355, 5.122]]}}, "second_layer": {"material": "In0.4375Ga0.5625As0.8125P0.125Sb0.0625", "cell": "one special quasirandom structure of 32 atoms", "unstrained_a_by_Vegards_law_A": 5.843, "mean_strain_in_plane_percent": 0.72, "strain_along_growth_axis_percent": -0.39, "mean_tensile_stress_in_plane_GPa": 1.0, "mean_bond_lengths_A": {"Ga–As": 2.48, "Ga–P": 2.425, "Ga–Sb": 2.581, "In–As": 2.622, "In–P": 2.569, "In–Sb": 2.746}, "band_gap_eV": {"HSE06": 0.682, "HSE06 with spin–orbit coupling": 0.589}, "HSE06_valleys_above_conduction_edge_eV": {"Γ": [0.0], "L": [0.74, 0.74, 0.85, 0.86], "X": [1.29, 1.29, 1.21], "Δ": [1.31, 1.31, 1.21]}, "splitting_of_top_two_valence_bands_from_its_parents_under_this_strain_eV": 0.055, "small_cells_own_highest_level_above_the_valence_edge_eV": 0.012, "structure_before_relaxing": {"cell_A": [[8.323, 0.0, 0.0], [0.0, 11.77, 0.0], [0.0, 0.0, 8.228]], "symbols": ["In", "As", "In", "As", "Ga", "As", "Ga", "As", "Ga", "As", "Ga", "As", "Ga", "As", "Ga", "As", "In", "As", "In", "As", "In", "As", "Ga", "P", "In", "P", "In", "As", "Ga", "As", "Ga", "Sb"], "positions_A": [[0.0, 0.0, 1.028], [0.0, 1.471, 3.085], [2.081, 2.942, 3.085], [2.081, 4.414, 1.028], [0.0, 0.0, 5.142], [0.0, 1.471, 7.199], [2.081, 2.942, 7.199], [2.081, 4.414, 5.142], [0.0, 5.885, 1.028], [0.0, 7.356, 3.085], [2.081, 8.828, 3.085], [2.081, 10.299, 1.028], [0.0, 5.885, 5.142], [0.0, 7.356, 7.199], [2.081, 8.828, 7.199], [2.081, 10.299, 5.142], [4.161, 0.0, 1.028], [4.161, 1.471, 3.085], [6.242, 2.942, 3.085], [6.242, 4.414, 1.028], [4.161, 0.0, 5.142], [4.161, 1.471, 7.199], [6.242, 2.942, 7.199], [6.242, 4.414, 5.142], [4.161, 5.885, 1.028], [4.161, 7.356, 3.085], [6.242, 8.828, 3.085], [6.242, 10.299, 1.028], [4.161, 5.885, 5.142], [4.161, 7.356, 7.199], [6.242, 8.828, 7.199], [6.242, 10.299, 5.142]]}, "structure_after_relaxing": {"cell_A": [[8.323, 0.0, 0.0], [0.0, 11.77, 0.0], [0.0, 0.0, 8.231]], "symbols": ["In", "As", "In", "As", "Ga", "As", "Ga", "As", "Ga", "As", "Ga", "As", "Ga", "As", "Ga", "As", "In", "As", "In", "As", "In", "As", "Ga", "P", "In", "P", "In", "As", "Ga", "As", "Ga", "Sb"], "positions_A": [[0.02, -0.048, 0.975], [0.016, 1.391, 3.172], [2.047, 3.013, 3.108], [1.977, 4.434, 0.929], [0.113, 0.039, 5.191], [0.03, 1.599, 7.107], [2.06, 3.035, 7.173], [2.084, 4.542, 5.239], [0.026, 5.882, 0.982], [0.09, 7.195, 3.087], [2.087, 8.699, 3.137], [2.091, 10.082, 1.037], [-0.033, 5.869, 5.195], [0.005, 7.324, 7.208], [2.052, 8.761, 7.173], [1.989, 10.203, 5.156], [4.144, -0.027, 0.956], [4.162, 1.517, 3.055], [6.289, 3.024, 3.164], [6.344, 4.457, 0.949], [4.045, 0.065, 5.194], [4.153, 1.724, 7.21], [6.276, 3.071, 7.122], [6.236, 4.565, 5.226], [4.132, 5.91, 1.03], [4.052, 7.287, 3.197], [6.217, 8.651, 3.047], [6.233, 10.17, 0.934], [4.183, 5.916, 5.159], [4.155, 7.419, 7.112], [6.268, 8.701, 7.241], [6.328, 10.311, 5.231]]}}, "superlattice_before_relaxing": {"cell_A": [[8.323, 0.0, 0.0], [0.0, 11.77, 0.0], [0.0, 0.0, 32.79]], "symbols": ["Mg", "S", "Mg", "S", "Mg", "S", "Mg", "S", "Mg", "Se", "Mg", "S", "Mg", "S", "Mg", "Se", "Mg", "Se", "Mg", "S", "Mg", "S", "Mg", "Se", "Mg", "Se", "Mg", "Te", "Mg", "Se", "Mg", "Se", "Mg", "S", "Mg", "S", "Mg", "S", "Mg", "S", "Mg", "Se", "Mg", "S", "Mg", "S", "Mg", "Se", "Mg", "Se", "Mg", "S", "Mg", "S", "Mg", "Se", "Mg", "Se", "Mg", "Te", "Mg", "Se", "Mg", "Se", "In", "As", "In", "As", "Ga", "As", "Ga", "As", "Ga", "As", "Ga", "As", "Ga", "As", "Ga", "As", "In", "As", "In", "As", "In", "As", "Ga", "P", "In", "P", "In", "As", "Ga", "As", "Ga", "Sb", "In", "As", "In", "As", "Ga", "As", "Ga", "As", "Ga", "As", "Ga", "As", "Ga", "As", "Ga", "As", "In", "As", "In", "As", "In", "As", "Ga", "P", "In", "P", "In", "As", "Ga", "As", "Ga", "Sb"], "positions_A": [[0.169, 0.182, 1.022], [0.039, 1.565, 3.065], [2.015, 3.047, 3.064], [2.05, 4.384, 0.99], [0.002, 0.141, 5.103], [0.031, 1.556, 7.142], [2.078, 2.945, 7.14], [2.065, 4.373, 5.132], [8.322, 5.798, 0.959], [0.048, 7.291, 3.057], [2.08, 8.884, 3.003], [2.048, 10.346, 1.002], [0.102, 5.848, 5.17], [0.045, 7.298, 7.153], [2.016, 8.824, 7.204], [2.057, 10.351, 5.123], [3.986, 0.083, 0.961], [4.118, 1.564, 3.059], [6.304, 2.94, 3.002], [6.266, 4.379, 0.999], [4.156, 0.077, 5.164], [4.125, 1.552, 7.149], [6.242, 2.878, 7.203], [6.283, 4.389, 5.124], [4.16, 5.703, 1.005], [4.11, 7.276, 3.047], [6.238, 8.706, 3.172], [6.266, 10.352, 1.005], [4.097, 5.75, 5.103], [4.114, 7.291, 7.146], [6.302, 8.651, 7.036], [6.259, 10.355, 5.122], [0.169, 0.182, 9.186], [0.039, 1.565, 11.229], [2.015, 3.047, 11.228], [2.05, 4.384, 9.154], [0.002, 0.141, 13.267], [0.031, 1.556, 15.306], [2.078, 2.945, 15.304], [2.065, 4.373, 13.296], [8.322, 5.798, 9.123], [0.048, 7.291, 11.221], [2.08, 8.884, 11.167], [2.048, 10.346, 9.166], [0.102, 5.848, 13.334], [0.045, 7.298, 15.317], [2.016, 8.824, 15.368], [2.057, 10.351, 13.287], [3.986, 0.083, 9.125], [4.118, 1.564, 11.223], [6.304, 2.94, 11.166], [6.266, 4.379, 9.163], [4.156, 0.077, 13.328], [4.125, 1.552, 15.313], [6.242, 2.878, 15.368], [6.283, 4.389, 13.288], [4.16, 5.703, 9.169], [4.11, 7.276, 11.211], [6.238, 8.706, 11.336], [6.266, 10.352, 9.169], [4.097, 5.75, 13.267], [4.114, 7.291, 15.31], [6.302, 8.651, 15.2], [6.259, 10.355, 13.286], [0.02, 11.722, 17.303], [0.016, 1.391, 19.5], [2.047, 3.013, 19.436], [1.977, 4.434, 17.257], [0.113, 0.039, 21.519], [0.03, 1.599, 23.435], [2.06, 3.035, 23.501], [2.084, 4.542, 21.567], [0.026, 5.882, 17.31], [0.09, 7.195, 19.415], [2.087, 8.699, 19.465], [2.091, 10.082, 17.365], [8.29, 5.869, 21.523], [0.005, 7.324, 23.537], [2.052, 8.761, 23.501], [1.989, 10.203, 21.484], [4.144, 11.743, 17.284], [4.162, 1.517, 19.383], [6.289, 3.024, 19.492], [6.344, 4.457, 17.277], [4.045, 0.065, 21.522], [4.153, 1.724, 23.538], [6.276, 3.071, 23.45], [6.236, 4.565, 21.554], [4.132, 5.91, 17.358], [4.052, 7.287, 19.525], [6.217, 8.651, 19.375], [6.233, 10.17, 17.262], [4.183, 5.916, 21.488], [4.155, 7.419, 23.44], [6.268, 8.701, 23.569], [6.328, 10.311, 21.56], [0.02, 11.722, 25.534], [0.016, 1.391, 27.731], [2.047, 3.013, 27.667], [1.977, 4.434, 25.488], [0.113, 0.039, 29.75], [0.03, 1.599, 31.666], [2.06, 3.035, 31.732], [2.084, 4.542, 29.798], [0.026, 5.882, 25.541], [0.09, 7.195, 27.646], [2.087, 8.699, 27.696], [2.091, 10.082, 25.596], [8.29, 5.869, 29.754], [0.005, 7.324, 31.767], [2.052, 8.761, 31.732], [1.989, 10.203, 29.715], [4.144, 11.743, 25.515], [4.162, 1.517, 27.614], [6.289, 3.024, 27.723], [6.344, 4.457, 25.508], [4.045, 0.065, 29.753], [4.153, 1.724, 31.768], [6.276, 3.071, 31.681], [6.236, 4.565, 29.785], [4.132, 5.91, 25.589], [4.052, 7.287, 27.756], [6.217, 8.651, 27.606], [6.233, 10.17, 25.493], [4.183, 5.916, 29.718], [4.155, 7.419, 31.671], [6.268, 8.701, 31.8], [6.328, 10.311, 29.79]]}, "superlattice_after_relaxing": {"cell_A": [[8.323, 0.0, 0.0], [0.0, 11.77, 0.0], [0.0, 0.0, 32.79]], "symbols": ["Mg", "S", "Mg", "S", "Mg", "S", "Mg", "S", "Mg", "Se", "Mg", "S", "Mg", "S", "Mg", "Se", "Mg", "Se", "Mg", "S", "Mg", "S", "Mg", "Se", "Mg", "Se", "Mg", "Te", "Mg", "Se", "Mg", "Se", "Mg", "S", "Mg", "S", "Mg", "S", "Mg", "S", "Mg", "Se", "Mg", "S", "Mg", "S", "Mg", "Se", "Mg", "Se", "Mg", "S", "Mg", "S", "Mg", "Se", "Mg", "Se", "Mg", "Te", "Mg", "Se", "Mg", "Se", "In", "As", "In", "As", "Ga", "As", "Ga", "As", "Ga", "As", "Ga", "As", "Ga", "As", "Ga", "As", "In", "As", "In", "As", "In", "As", "Ga", "P", "In", "P", "In", "As", "Ga", "As", "Ga", "Sb", "In", "As", "In", "As", "Ga", "As", "Ga", "As", "Ga", "As", "Ga", "As", "Ga", "As", "Ga", "As", "In", "As", "In", "As", "In", "As", "Ga", "P", "In", "P", "In", "As", "Ga", "As", "Ga", "Sb"], "positions_A": [[0.18, 0.092, 1.018], [0.04, 1.444, 3.075], [2.016, 2.909, 3.06], [2.058, 4.336, 1.022], [0.013, 0.02, 5.102], [0.041, 1.442, 7.125], [2.078, 2.843, 7.108], [2.058, 4.264, 5.106], [8.331, 5.724, 0.994], [0.052, 7.194, 3.102], [2.081, 8.776, 2.926], [2.066, 10.233, 0.894], [0.085, 5.715, 5.185], [0.048, 7.172, 7.157], [2.01, 8.7, 7.157], [2.06, 10.226, 5.069], [3.978, 0.039, 0.986], [4.126, 1.448, 3.116], [6.309, 2.815, 2.929], [6.265, 4.331, 0.945], [4.154, -0.056, 5.195], [4.124, 1.448, 7.141], [6.248, 2.756, 7.163], [6.269, 4.265, 5.068], [4.152, 5.693, 0.954], [4.106, 7.179, 3.051], [6.234, 8.574, 3.21], [6.253, 10.264, 1.071], [4.083, 5.644, 5.09], [4.118, 7.182, 7.125], [6.316, 8.523, 7.039], [6.268, 10.241, 5.136], [0.172, 0.039, 9.148], [0.044, 1.445, 11.171], [2.012, 2.92, 11.166], [2.058, 4.278, 9.115], [0.004, 0.014, 13.194], [0.016, 1.39, 15.255], [2.064, 2.79, 15.188], [2.055, 4.255, 13.215], [8.327, 5.675, 9.119], [0.053, 7.157, 11.236], [2.077, 8.762, 11.107], [2.057, 10.223, 9.111], [0.076, 5.698, 13.362], [0.017, 7.203, 15.339], [2.001, 8.685, 15.27], [2.054, 10.239, 13.214], [3.986, -0.025, 9.098], [4.122, 1.449, 11.19], [6.313, 2.817, 11.094], [6.267, 4.27, 9.11], [4.163, -0.065, 13.277], [4.15, 1.437, 15.237], [6.264, 2.775, 15.32], [6.271, 4.254, 13.218], [4.161, 5.601, 9.146], [4.106, 7.157, 11.189], [6.24, 8.566, 11.304], [6.262, 10.232, 9.153], [4.091, 5.621, 13.241], [4.154, 7.287, 15.194], [6.333, 8.642, 15.199], [6.273, 10.247, 13.221], [0.019, 11.717, 17.451], [0.017, 1.545, 19.522], [2.042, 3.179, 19.419], [1.977, 4.472, 17.165], [0.111, 0.168, 21.533], [0.027, 1.725, 23.457], [2.059, 3.161, 23.524], [2.085, 4.67, 21.583], [0.035, 5.903, 17.395], [0.089, 7.326, 19.422], [2.086, 8.834, 19.519], [2.088, 10.133, 17.419], [8.288, 6.0, 21.534], [0.005, 7.453, 23.55], [2.051, 8.895, 23.545], [1.991, 10.333, 21.531], [4.141, 11.738, 17.384], [4.163, 1.672, 19.351], [6.293, 3.185, 19.535], [6.347, 4.518, 17.285], [4.048, 0.199, 21.496], [4.151, 1.843, 23.536], [6.272, 3.198, 23.493], [6.234, 4.696, 21.606], [4.128, 5.901, 17.496], [4.054, 7.422, 19.552], [6.218, 8.797, 19.336], [6.238, 10.243, 17.174], [4.184, 6.05, 21.518], [4.15, 7.546, 23.473], [6.264, 8.83, 23.582], [6.328, 10.427, 21.555], [0.016, 11.856, 25.565], [0.006, 1.502, 27.782], [2.042, 3.123, 27.72], [1.974, 4.547, 25.528], [0.108, 0.182, 29.832], [0.035, 1.724, 31.765], [2.075, 3.126, 31.723], [2.085, 4.685, 29.837], [0.026, 6.006, 25.554], [0.085, 7.328, 27.647], [2.086, 8.828, 27.719], [2.089, 10.22, 25.631], [8.298, 6.019, 29.757], [0.029, 7.386, 31.791], [2.059, 8.827, 31.678], [1.996, 10.343, 29.737], [4.144, 11.878, 25.532], [4.166, 1.635, 27.651], [6.288, 3.151, 27.775], [6.344, 4.578, 25.552], [4.05, 0.211, 29.817], [4.139, 1.81, 31.879], [6.253, 3.118, 31.649], [6.232, 4.707, 29.834], [4.129, 6.029, 25.62], [4.055, 7.424, 27.775], [6.217, 8.8, 27.63], [6.231, 10.304, 25.505], [4.173, 6.074, 29.748], [4.127, 7.42, 31.791], [6.255, 8.674, 31.744], [6.322, 10.427, 29.848]]}, "run_times": ["r²SCAN+rVV10 relaxation of a strained layer in VASP, 2 runs (32 atoms): 1,857 to 5,048 s each on 16 vCPUs (Intel Xeon).", "r²SCAN and HSE06 levels of a strained layer in VASP, 2 runs (32 atoms): 946 to 2,782 s each on 16 vCPUs (AMD EPYC, Intel Xeon).", "r²SCAN levels of a strained layer, without and with spin–orbit coupling, in VASP, 2 runs (32 atoms): 581 to 678 s each on 16 vCPUs (AMD EPYC, Intel Xeon).", "r²SCAN relaxation of the superlattice in VASP (128 atoms): 3,592 s on 60 vCPUs (AMD EPYC)."]}